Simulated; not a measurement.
{"formula": "La2MgCo2", "space_group": "Cmmm", "property": "magnetic moments under pressure", "method": {"name": "r²SCAN, from cells of slightly less and more volume with the shape and atoms relaxed, at 0 K", "program": "dft", "known_error": "In our tests of r²SCAN on three strongly magnetic metals, the net moment's fall with pressure was within 12% of the measured one in two of them, but three times too small in YFe₂, and in 29 crystals whose d ln m/d ln V was 1 or more, another meta-GGA found no magnetic order in half, and typically differed by a factor of two in the rest."}, "notes": ["The remaining notes are on the crystal's structure and ground state.", "r²SCAN puts the magnetic metals Cr, Fe and Co too low in energy beside many of their compounds, so one that has been made can seem unstable, most of all where that element is among its competing phases.", "r²SCAN can give a metal moments that are too large, or that the real one lacks, and can choose the wrong order."], "structure": {"cell": {"a": 3.988, "b": 14.844, "c": 4.173}, "sites": [["La", "4i", 0, 0.1384, 0], ["Mg", "2c", 0.5, 0, 0.5], ["Co", "4j", 0, 0.2852, 0.5]], "relaxed_in": "r²SCAN", "starting_structure": "a calculated one from the Alexandria database"}, "values": {"log_moment_slope_with_log_volume": 0.79, "hydrostatic_bulk_modulus_GPa": 42.1}, "ground_state": {"method": "r²SCAN", "program": "dft", "energy_above_hull_meV_per_atom": 55, "magnetic_order": "antiferromagnetic"}, "notes_on_the_results": {"notes": ["With 2% less and more volume (steps of 0.02 in ln V), and the shape and atoms relaxed, in the same magnetic order, the pressure changes by +0.87 and −0.81 GPa, which is a bulk modulus of 42.1 GPa. Each 1% of volume changes a by 0.22%, b by 0.61% and c by 0.17%.", "The integral of the spin density's size, which is 0.89 μB per atom, changes by −1.60% when squeezed and by +1.56% when stretched, so d ln m/d ln V is 0.79."]}, "run_times": {"this_property": ["r²SCAN relaxation in a fixed cell, 6 runs (10 atoms, 400 k-points, spin-polarised): from 26 s (2 steps) to 52 s (4 steps) on 16 vCPUs (AMD EPYC), summing to 3.6 min."]}}